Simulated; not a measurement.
{"formula": "Rh6CuIn5", "space_group": "Cmmm", "property": "optical response and colour of a metal", "method": {"name": "r²SCAN", "program": "dft", "known_error": "In our tests on 21 metals, its reflectance near 633 nm missed the measured one by 4 percentage points in the median, but by 19 to 28 in copper, TiN and AuAl₂, and in an earlier test by 38 in VN."}, "notes": ["The spectrum is that of independent particles, without local fields or spin–orbit coupling. The free electrons' damping isn't calculated, but taken as 0.1 eV. The transitions between bands are smeared by 0.1 eV, and their lifetimes, which would smooth peaks and dips, are left out.", "A reflectance is a flat surface's at normal incidence, and the colour is that of its mirror reflection in daylight. They and ε are means over polarisations. The film is free-standing and has that mean ε, and the sunlight is AM1.5G. The sphere is far smaller than the wavelength, and a value for a range is a mean over photon energy.", "The lowest plasmon is taken as the first energy at which ε₁ rises through zero with an ε₂ under 2, or under 5 if that zero is sharp. The strongest peak of energy loss can lie far higher. Over 8 eV ε₁ often grazes zero, so the plasmon can be many eV wide, and another zero could have counted. Its energy hasn't been tested against measurement."], "structure": {"cell": {"a": 4.473, "b": 13.418, "c": 6.326}, "sites": [["Rh", "4k", 0, 0, 0.2487], ["Rh", "8n", 0, 0.3343, 0.2459], ["Cu", "2b", 0.5, 0, 0], ["In", "2c", 0.5, 0, 0.5], ["In", "4i", 0, 0.1619, 0], ["In", "4j", 0, 0.1674, 0.5]], "relaxed_in": "r²SCAN", "starting_structure": "a calculated one from the Alexandria database"}, "values": {"unscreened_plasma_energy_of_free_electrons_eV": 4.12, "polarisation_of_plasmon_and_onset": "none, as they are those of the mean ε", "lowest_plasmon_eV": 12.66, "interband_onset_eV": null, "reflectance_percent": {"450 nm": 48, "550 nm": 54, "633 nm": 55, "650 nm": 55}, "permittivity_at_633_nm": {"ε1": -0.57, "ε2": 21}, "interband_ε2": {"0.5 eV": 30, "0.75 eV": 24, "1 eV": 26, "1.25 eV": 25, "1.5 eV": 22, "2 eV": 20, "3 eV": 11, "5 eV": 6.5}, "plasmonic_quality_−ε1/ε2_at_633_nm": 0.03, "colour_CIELAB": {"L*": 78, "a*": 0, "b*": 5, "C*": 5}, "sunlight_absorbed_by_an_opaque_piece_percent": 45, "daylight_through_a_10_nm_film_percent": 25, "width_of_hyperbolic_range_eV": 0.0, "absorption_of_a_small_sphere_in_water_um2_per_um3": {"400 to 700 nm": 18, "700 to 1350 nm": 5.6}, "mean_interband_ε2_from_800_to_2500_nm": 25}, "ground_state": {"method": "r²SCAN", "program": "dft", "energy_above_hull_meV_per_atom": 0, "magnetic_order": "none"}, "notes_on_the_results": {"notes": ["The free electrons' plasma energy is 4.12 eV (4.2 along a, 4.1 along b and 4.1 along c). The mean ε₁ first rises through zero at 0.90 eV, but with an ε₂ of 28 that is too damped to count as a plasmon. The lowest zero that is sharp, or has little loss, is the plasmon at 12.66 eV.", "Up to 8 eV, the mean ε₂ of the transitions between bands has local peaks of 9.2 at 5.4 eV and 8.8 at 7.2 eV. It is already over 1 at 0.3 eV, the lowest energy that is looked at, so no onset is given. A clear window, in which it stays under 1 just above the plasmon, is looked for only where the plasmon lies under 5 eV.", "Between 0.5 and 5 eV, a small sphere of it in water absorbs with its most prominent peak at 3.87 eV, where its cross-section for each volume is 50 μm² per μm³ and ε is −0.02 + 6.1i for the polarisation that absorbs most. The sphere's plasmon needs ε₁ near −3.5 and a small ε₂.", "From 0.86 eV to 0.96 eV, ε₁ is negative for one polarisation and positive for another, and that is the widest of several such stretches. But to count as hyperbolic it has to be larger in size than ε₂ in both, and no such range is 0.05 eV wide. Within that stretch it comes nearest at 0.90 eV, where ε is −1.5 + 28i along a, 0.09 + 27i along b and 1.7 + 28i along c."]}, "run_times": {"this_property": ["r²SCAN single point with independent-particle optics (12 atoms, 320 k-points, 80-point k-mesh for the optics, 182 bands, k·p interpolation between the k-points): 3.0 min on 4 vCPUs (AMD EPYC)."]}}